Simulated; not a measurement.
{"formula": "MoMnGaN", "space_group": "P-3m1", "property": "magnetic ground state among collinear orders", "method": {"name": "r²SCAN", "program": "dft", "known_error": "On metals of V to Ni other than oxides and halides in our tests, it told rightly whether a magnet has a net moment or is an antiferromagnet in 82 of 96, made strong magnets' net moments 14% too large on average, and gave moments to 13 of 22 that have no magnetic order. Its competing phases and elements may have used any of our builds. Put on one zero, their energies agreed within 0.13 meV per atom in nine of ten, but about one magnetic run in fifty ended in another state."}, "notes": ["The moments are spins alone, and a site's is that within a sphere whose radius is about 0.4 of its atom's shortest bond.", "Plain r²SCAN's moments in the antiferromagnetic metals that we tested were about right where the measured ones are large, but 1 to 2 μB too high where those are about 2 μB or less. Plain r²SCAN also gives moments, small or large, to many metals that have no magnetic order."], "caution": "Some of these results are doubtful; see the notes after them.", "values": {"magnetic_order": "antiferromagnetic", "kind_of_order_is_decided_in_this_method": true, "net_moment_μB_per_formula_unit": 0.0, "site_moments_μB": {"Mo": [0.1, -0.1], "Mn": [2.91, -2.91], "Ga": [0.03, -0.03]}, "list_of_orders": [{"order": "the ground state's order (spins opposed in 2/3 of the Mn–Mn pairs at 2.82 Å, none at 4.02 Å and 1/3 at 11.38 Å)", "energy_meV_per_magnetic_atom": -146}, {"order": "spins opposed in 2/3 of the Mn–Mn pairs at 2.82 Å, none at 4.02 Å and 2/3 at 11.38 Å", "energy_meV_per_magnetic_atom": -145}, {"order": "spins opposed in 2/3 of the Mn–Mn pairs at 2.82 Å, 1/3 at 4.02 Å and 2/3 at 11.38 Å", "energy_meV_per_magnetic_atom": -138}, {"order": "spins opposed in 2/3 of the Mn–Mn pairs at 2.82 Å, 1/3 at 4.02 Å and 1/3 at 11.38 Å", "energy_meV_per_magnetic_atom": -136}, {"order": "spins opposed in 1/3 of the Mn–Mn pairs at 2.82 Å, all at 4.02 Å and 2/3 at 11.38 Å", "energy_meV_per_magnetic_atom": -101}, {"order": "parallel spins", "energy_meV_per_magnetic_atom": 0}]}, "structure": {"cell": {"a": 2.873, "c": 13.646}, "sites": [["Mo", "2d", "1/3", "2/3", 0.1012], ["Mn", "2d", "1/3", "2/3", 0.4164], ["Ga", "2d", "1/3", "2/3", 0.7383], ["N", "1a", 0, 0, 0], ["N", "1b", 0, 0, 0.5]], "relaxed_in": "r²SCAN", "starting_structure": "a calculated one from the Open Quantum Materials Database"}, "ground_state": {"method": "r²SCAN", "program": "dft", "energy_above_hull_meV_per_atom": 121}, "notes_on_the_results": {"notes": ["By their coarse meshes of k-points, the list's energies can be several meV off.", "Spins are opposed in 2/3 of the Mn–Mn pairs at 2.82 Å and in 2/3 at 2.87 Å. The spins form (101) layers 1.2 Å apart, two up and two down. The pairs that N bridges at over 140° are Mn–N–Mn at 4.03 Å (180°), all parallel.", "This is the lowest state found from 17 collinear starts. The list's distances and energies, per Mn, are from rougher runs with fewer k-points, on the structure relaxed from parallel spins. With the two compared states relaxed and with the full k-points, this state lies 162 meV per Mn below parallel spins. The list leaves out further states, from −102 up.", "In its magnetic order, a distortion strains the crystal by up to 0.7% and shifts atoms by up to 0.04 Å, which is averaged out in the structure that is given."]}}